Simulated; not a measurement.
{"formula": "ScInTe3", "space_group": "Cmc2_1", "property": "point defect", "of": {"defect": "Te vacancy", "site": ["Te", "4a", 0, 0.0582, 0.7542]}, "method": {"name": "HSE06 supercell at one k-point, with the atoms held where r²SCAN+rVV10 left them after a search in PBEsol, and corrected for its size", "program": "VASP 6.6.1, with our DFT code for the band gap and the permittivities, and pydefect 0.10.1 for the correction", "known_error": "Seven anion vacancies' levels were 0.5 eV from measured ones on average."}, "notes": ["Charges from +2 to −2 were calculated, in a supercell of 50 atoms whose images lie 11.1 Å apart. There, at one mean-value k-point, away from Γ, VASP relaxed 16 defect structures with PBEsol, and then, with r²SCAN+rVV10, the best at each charge that the defect held. A relaxation stops, often at its first step in the second functional, once it is predicted to gain under 4 meV more in the first or 8 meV in the second, and that gain is counted. One that runs out of steps may have up to 50 meV left. The size correction (after Kumagai and Oba) uses a static permittivity of 9.3 to 18.2 by axis. Of three sites it is on the one that is lowest at a charge of +2, by 0.30 and 0.59 eV in PBEsol. Its other charges were started only there, and on another site its levels may differ.", "Only the nearest neighbours are listed, so longer bonds may be left out.", "The remaining notes are on the crystal's structure and ground state.", "Without spin–orbit coupling, a narrow gap in r²SCAN+rVV10 of a compound of Sb, Te, Hg or Tl can be too wide as well as too narrow.", "With spin–orbit coupling a gap in r²SCAN+rVV10 is usually too narrow, so it needn't be nearer the real one than the gap without."], "caution": "Some of these results are doubtful; see the notes after them.", "structure": {"cell": {"a": 4.281, "b": 21.829, "c": 7.065}, "sites": [["Sc", "4a", 0, 0.1675, 0], ["In", "4a", 0, 0.3809, 0.0804], ["Te", "4a", 0, 0.0582, 0.7542], ["Te", "4a", 0, 0.2683, 0.2816], ["Te", "4a", 0, 0.3964, 0.695]], "relaxed_in": "r²SCAN+rVV10", "starting_structure": "a calculated one from the Alexandria database"}, "values": {"host_band_gap_eV": 1.16, "stable_charges": [2, 0, -2], "further_charges_may_be_stable": true, "transition_levels": [{"charges": "+2/0", "above_valence_band_eV": 0.21, "below_conduction_band_eV": 0.95}, {"charges": "0/-2", "above_valence_band_eV": 1.12, "below_conduction_band_eV": 0.04}]}, "ground_state": {"method": "r²SCAN+rVV10", "program": "our DFT code", "energy_above_hull_meV_per_atom": 18, "magnetic_order": "none"}, "notes_on_the_results": {"notes": ["VASP then ran HSE06 on five of the defect's structures and on the perfect cell, with the atoms held. Those are the states that were stable in r²SCAN or might become so, and the hybrid hasn't tested any other charge. The valence-band top is the perfect cell's highest level, moved by r²SCAN's step from its k-point to the true top, and the gap of 1.2 eV is HSE06's by our DFT code. These values leave out spin–orbit coupling, which narrows the ground state's gap by 0.27 eV.", "As the Fermi level rises through the gap, the defect's charge goes from +2 to 0, then −2. (+2/0) lies 0.21 eV above the valence-band top and 0.95 eV below the conduction-band bottom. It takes more than one electron at once (negative U), and there the charge +1 lies 0.59 eV higher. (0/−2) lies 1.12 eV above the valence-band top and 0.04 eV below the conduction-band bottom. It takes more than one electron at once, but there the charge −1 lies 0.02 eV higher, so near that a negative U isn't shown.", "Counting from the valence-band top, the study from r²SCAN+rVV10's energies, in the same gap, has (+2/0) at 0.04 eV; (0/−2) at 0.99 eV. Not all of that study's levels are settled.", "At a charge of +2, one In atom nearby moves 1.1 Å away from the site, and then has 4 Te at 2.70 to 3.28 Å, while one other In atom moves 1.0 Å away from the site. At a charge of 0, its 2 nearest In (at first 2.80 Å away) move about 0.5 Å inwards, and its nearest Sc (at first 2.95 Å away) moves about 0.3 Å outwards. At a charge of −2, its 2 nearest In (at first 2.80 Å away) move about 0.6 Å inwards, and its nearest Sc (at first 2.95 Å away) moves about 0.15 Å inwards.", "That near the valence-band top, and at so high a charge, (+2/0) may not lie in the gap at all, given the error of the correction for the cell's size. That near the conduction-band bottom, and at so high a charge, (0/−2) may not lie in the gap at all, given the error of the correction for the cell's size."]}, "run_times": {"this_property": ["Our DFT code, r²SCAN single point, 2 runs (10 atoms): 9 s (36 k-points) and 17 s (120 k-points) on 4 vCPUs (AMD EPYC 9R45).", "Our DFT code, r²SCAN single point with band energies (10 atoms, 60 k-points, bands at 103 k-points): 14 s on 16 vCPUs (AMD EPYC).", "Our DFT code, r²SCAN single point with band energies, 2 runs (10 atoms): 17 s (60 k-points, bands at 16 k-points) and 19 s (80 k-points, bands at 4 k-points) on 4 vCPUs.", "Our DFT code, HSE06 single point (10 atoms, 80 k-points): 1.8 min on 32 vCPUs (AMD EPYC).", "Our DFT code, r²SCAN DFPT Γ-point phonons, permittivity and Born charges with their ground state (10 atoms, 60 k-points, 240-point k-mesh for the density and further k-points of its own for the field's response): 16 min on 4 vCPUs (Intel Xeon Platinum 8488C).", "pydefect, finite-size charge corrections, 20 runs: 2 to 3 s each on 4 vCPUs, summing to 43 s.", "Its runs, timed or not, include those on the perfect crystal, and the semilocal search for the defect's structures."]}}